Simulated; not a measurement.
{"formula": "Bi2AlSe4Br", "space_group": "C2/m", "property": "relaxed structure and formation energy", "method": {"name": "r²SCAN+rVV10", "program": "dft", "known_error": "On layered crystals in our tests, it missed measured formation enthalpies by 0.08 eV per atom and volumes by 1.9% on average. Its competing phases and elements may have used any of our builds. Put on one zero, their energies agreed within 0.13 meV per atom in nine of ten, but about one magnetic run in fifty ended in another state."}, "notes": ["A learned potential took the relaxation's first steps, and DFT finished it. No distortion of lower symmetry was looked for, except any that an order of spins or orbitals brings, so the crystal may be unstable against one.", "The values with spin–orbit coupling rest on a further run, with no atom moved. All the others leave it out. In our tests on four compounds of Pb, formation energies lay 0.12 eV per atom below measured enthalpies on average without the coupling, and 0.03 below with it.", "The hull is built from a list of measured and predicted phases of these elements, in the same method. Most of those were relaxed by a learned potential and then loosely by DFT, which in a few left the potential's cell as it was.", "Without spin–orbit coupling, which lowers free atoms of Tl, Pb, Bi and Po, the cohesive energy is too high.", "A label such as Se1 counts that element's sites, in the structure's order.", "Our list of phases has no other structure of this formula, so none was compared.", "Without spin–orbit coupling, the gap in r²SCAN+rVV10 of a compound of Pb, Bi or Po can be far wider than the real one, as it is in PbTe and Bi₂Te₃.", "With spin–orbit coupling a gap in r²SCAN+rVV10 is usually too narrow, so it needn't be nearer the real one than the gap without."], "values": {"formation_energy_eV_per_atom": -0.678, "energy_above_hull_meV_per_atom": 20, "cohesive_energy_eV_per_atom": 3.32, "band_gap_eV": 1.6, "gap_is_direct": false, "least_direct_gap_eV": 1.68, "density_g_per_cm3": 6.7, "volume_Å3_per_atom": 26.06, "magnetic_order": "none", "formation_energy_with_spin_orbit_eV_per_atom": -0.613, "band_gap_with_spin_orbit_eV": 1.29, "least_direct_gap_with_spin_orbit_eV": 1.39, "dimensions_of_bonding": 2, "is_polar": false, "nearest_neighbours_Å": {"Al–Se": 2.54, "Bi–Se": 2.78, "Bi–Br": 3.23}, "neighbours": {"Bi": "5 Se (3 at 2.78 and 2 at 3.27 Å) and 2 Br at 3.23 Å", "Al": "6 Se (2 at 2.54 and 4 at 2.62 Å) [AlSe₆ octahedron, angles 83 to 97°]", "Se1": "1 Al at 2.54 Å and 2 Bi at 2.78 Å", "Se2": "2 Al at 2.62 Å and 3 Bi (1 at 2.78 and 2 at 3.27 Å)", "Br": "4 Bi at 3.23 Å"}, "shortest_distances_of_other_pairs_Å": {"Bi–Al": 3.89, "Bi–Bi": 3.92, "Al–Al": 3.92}, "lowest_mixture_of_other_formulas": [{"formula": "Bi2Se3", "space_group": "R-3m", "share_of_atoms": 0.625, "formation_energy_eV_per_atom": -0.439, "structure_is_from": "the Materials Project"}, {"formula": "AlSeBr", "space_group": "Pnma", "share_of_atoms": 0.375, "formation_energy_eV_per_atom": -1.13, "structure_is_from": "our own calculations"}], "energy_above_that_mixture_meV_per_atom": 20}, "structure": {"cell": {"a": 12.704, "b": 3.918, "c": 9.482, "beta": 117.97}, "sites": [["Bi", "4i", 0.2062, 0, 0.7476], ["Al", "2a", 0, 0, 0], ["Se", "4i", 0.1553, 0, 0.2926], ["Se", "4i", 0.3895, 0, 0.06], ["Br", "2d", 0, 0.5, 0.5]], "relaxed_in": "r²SCAN+rVV10", "before_relaxation": {"source": "a calculated one, made by putting other elements into a structure from the Materials Project or the Crystallography Open Database and relaxing it with the learned potential PET-OMat", "space_group": "C2/m", "cell": {"a": 13.018, "b": 3.956, "c": 10.182, "beta": 120.76}, "sites": [["Bi", "4i", 0.2003, 0, 0.7621], ["Al", "2a", 0, 0, 0], ["Se", "4i", 0.165, 0, 0.2781], ["Se", "4i", 0.3954, 0, 0.064], ["Br", "2d", 0, 0.5, 0.5]]}}, "notes_on_the_results": {"notes": ["Through its 5 Se and 2 Br, Bi shares faces with 2 Bi, edges with 3 Bi and 3 Al, and corners with 2 Bi and 2 Al. Through its 6 Se, Al shares edges with 6 Bi and 2 Al, and corners with 4 Bi.", "The strongest bonds, judged by their lengths, form layers, and the shortest contact between those is Bi–Se at 3.27 Å.", "The formation energy is relative to rhombohedral Bi, fcc Al, trigonal Se and solid Br₂.", "No moments survive from a start with parallel spins.", "The band gap is indirect, from Γ to a point near k = (0.35, 0, −0.4). At their nearest, the two edges' k-points lie 0.27 Å⁻¹ apart. The least direct gap lies at a point near k = (0.38, 0, −0.37). Here k is in the reciprocal axes of the conventional cell."]}, "run_times": {"relaxation_and_ground_state": ["r²SCAN+rVV10 single point, 2 runs (8 atoms): 9 s (48 k-points, spin-polarised) and 9 s (30 k-points) on 4 vCPUs (AMD EPYC).", "r²SCAN+rVV10 relaxation (8 atoms, 48 k-points, 8 steps): 18 s on 4 vCPUs (AMD EPYC).", "r²SCAN+rVV10 relaxation (8 atoms, 200 k-points, 6 steps): 9 s on 16 vCPUs (AMD EPYC).", "r²SCAN+rVV10 single point with band energies (8 atoms, 48 k-points, bands at 106 k-points): 8 s on 16 vCPUs (Intel Xeon).", "r²SCAN+rVV10 single point with band energies, 2 runs (8 atoms, 48 k-points): 8 s (bands at 37 k-points) and 12 s (bands at 22 k-points) on 4 vCPUs (AMD EPYC).", "r²SCAN+rVV10+SOC single point with band energies, 2 runs (8 atoms, 30 k-points): 4 s (bands at 13 k-points) and 5 s (with a search for the band edges over many further k-points) on 16 vCPUs (AMD EPYC).", "Together these used 11 vCPU-minutes."]}}